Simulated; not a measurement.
{"formula": "Ba2MgSb2", "space_group": "Ibam", "property": "electric field gradients and quadrupole couplings", "method": {"name": "r²SCAN+rVV10", "program": "dft", "known_error": "In our tests on 74 crystals, 83 quadrupole couplings of various elements lay typically 10% from the measured ones, and within 25% four times in five, though small ones can be far off."}, "notes": ["The gradients are for atoms at rest. Vzz is the tensor's principal value of largest size. A coupling is the size of eQVzz/h, for the isotope's tabulated quadrupole moment Q (Stone, IAEA, INDC(NDS)-0833, 2021).", "Spin–orbit coupling is left out, which can move the gradients at and beside Sb. In our tests it moved some heavy elements' by next to nothing, and Bi's in Bi₂Se₃ by over half.", "The remaining notes are on the crystal's structure and ground state.", "Without spin–orbit coupling, a narrow gap in r²SCAN+rVV10 of a compound of Sb, Te, Hg or Tl can be too wide as well as too narrow."], "caution": "Some of these results are doubtful; see the notes after them.", "values": {"sites": {"Ba": {"Vzz_1e21_V_per_m2": -3.45, "asymmetry": 0.27, "isotope": "137Ba", "quadrupole_coupling_size_MHz": 19.7, "highest_NQR_line_MHz": 9.96}, "Mg": {"Vzz_1e21_V_per_m2": 0.138, "asymmetry": 0.87, "isotope": "25Mg", "quadrupole_coupling_size_MHz": 0.663, "highest_NQR_line_MHz": 0.179}, "Sb": {"Vzz_1e21_V_per_m2": -4.85, "asymmetry": 0.88, "Vzz_axis": "at 85° to its shortest bond (to Mg)", "isotope": "121Sb", "quadrupole_coupling_size_MHz": 63.7, "highest_NQR_line_MHz": 17.2}}}, "structure": {"cell": {"a": 7.424, "b": 14.312, "c": 7.047}, "sites": [["Ba", "8j", 0.1887, 0.3589, 0], ["Mg", "4a", 0, 0, 0.25], ["Sb", "8j", 0.2141, 0.1128, 0]], "relaxed_in": "r²SCAN+rVV10", "starting_structure": "a guess, made by putting other elements into another crystal's structure, and relaxing or resizing it with learned potentials"}, "ground_state": {"method": "r²SCAN+rVV10", "program": "dft", "energy_above_hull_meV_per_atom": 0, "magnetic_order": "none"}, "notes_on_the_results": {"notes": ["By Löwdin's projections, Sb's p orbital along the axis of Vzz holds 1.45 electrons, and the two across it 1.43 each on average. These counts move charge from anions to cations, so they compare only between sites with like neighbours, and to about 0.03 electron. In our tests an imbalance of under 0.2 electron followed the gradient poorly.", "Where the asymmetry is near 1, Vzz's sign and axis say little."]}, "run_times": {"this_property": ["r²SCAN+rVV10 single point with electric field gradients (10 atoms, 120 k-points): 23 s on 4 vCPUs (AMD EPYC).", "r²SCAN+rVV10 single point (10 atoms, 120 k-points): 30 s on 4 vCPUs (AMD EPYC).", "Together these used 3.5 vCPU-minutes."]}}